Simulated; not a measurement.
{"formula": "Ba3P", "space_group": "R-3m", "property": "electric field gradients and quadrupole couplings", "method": {"name": "r²SCAN+rVV10", "program": "dft", "known_error": "In our tests on 74 crystals, none a known magnet or with a U, 83 quadrupole couplings lay typically 10% from the measured ones, but small ones can be far off, and in four salts with nearly degenerate d orbitals Fe's Mössbauer splittings were mostly 1.6 to 3 times too large."}, "notes": ["The gradients are for atoms at rest. Vzz is the tensor's principal value of largest size. A coupling is the size of eQVzz/h, for the isotope's tabulated quadrupole moment Q (Stone, IAEA, INDC(NDS)-0833, 2021). A site's number counts its element's sites in the structure's order."], "caution": "Some of these results are doubtful; see the notes after them.", "values": {"sites": {"Ba1": {"Vzz_1e21_V_per_m2": -0.39, "asymmetry": 0.0, "Vzz_axis": "along c", "isotope": "137Ba", "quadrupole_coupling_size_MHz": 2.2, "highest_NQR_line_MHz": 1.1}, "Ba2": {"Vzz_1e21_V_per_m2": -1.12, "asymmetry": 0.0, "Vzz_axis": "along c", "isotope": "137Ba", "quadrupole_coupling_size_MHz": 6.39, "highest_NQR_line_MHz": 3.19}, "P": {"Vzz_1e21_V_per_m2": 1.11, "asymmetry": 0.0}}}, "structure": {"cell": {"a": 4.616, "c": 35.046}, "sites": [["Ba", "3a", 0, 0, 0], ["Ba", "6c", 0, 0, 0.2154], ["P", "3b", 0, 0, 0.5]], "relaxed_in": "r²SCAN+rVV10", "starting_structure": "a calculated one from the Alexandria database"}, "ground_state": {"method": "r²SCAN+rVV10", "program": "dft", "energy_above_hull_meV_per_atom": 41, "magnetic_order": "antiferromagnetic", "kind_of_order_is_decided_in_this_method": false}, "notes_on_the_results": {"notes": ["At P, a coarser mesh of k-points may change the gradient by up to a quarter, or by 0.04 × 10²¹ V/m² where it is small.", "The gradients are those of the magnetic state, whose order, uneven filling of the orbitals or slight distortion can give a site a gradient or an asymmetry that the structure's symmetry forbids. Where it makes a site's atoms differ, the largest is given. Vzz runs from −1.12 to −0.32 at Ba2 and from +1.06 to +1.11 at P. An NQR line leaves out the hyperfine field of that order, which would split it.", "The remaining notes are on the crystal's structure and ground state.", "The magnetic order is undecided, since the lowest states are too close to rank with confidence. DFT often gives a metal weak moments that the real one lacks, so this one's may not be real.", "In its magnetic order, a distortion shifts atoms by up to 0.04 Å, which is averaged out in the structure that is given.", "The ground state's bands, in r²SCAN+rVV10, touch or overlap only slightly, and that functional can close a real gap."]}, "run_times": {"this_property": ["r²SCAN+rVV10 single point with electric field gradients, 2 runs (16 atoms, spin-polarised): 2.4 min (121 k-points) and 11 min (256 k-points) on 16 vCPUs (AMD EPYC)."]}}